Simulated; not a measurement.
{"formula": "Li2TaNbOs2Si2", "space_group": "P-4m2", "property": "relaxed structure and formation energy", "method": {"name": "r²SCAN", "program": "dft", "known_error": "On alloys and other crystals with few anions or none in our tests, it missed measured formation enthalpies by 0.05 eV per atom and volumes by 1.5% on average. Its competing phases and elements may have used any of our builds. Put on one zero, their energies agreed within 0.13 meV per atom in nine of ten, but about one magnetic run in fifty ended in another state."}, "notes": ["A learned potential took the relaxation's first steps, and DFT finished it. No distortion of lower symmetry was looked for, except any that an order of spins or orbitals brings, so the crystal may be unstable against one.", "The values with spin–orbit coupling rest on a further run, with no atom moved. All the others leave it out.", "The hull is built from a list of measured and predicted phases of these elements, in the same method. Most of those were relaxed by a learned potential and then loosely by DFT, which in a few left the potential's cell as it was.", "In our tests the cohesive energies of 22 transition metals missed by 0.4 eV per atom on average, and a compound carries its elements' errors in proportion.", "A label such as Si1 counts that element's sites, in the structure's order.", "Our list of phases has no other structure of this formula, so none was compared.", "In an intermetallic compound, boride, carbide or silicide of a transition metal, the gap in r²SCAN can be too wide as well as too narrow."], "caution": "Some of these results are doubtful; see the notes after them.", "values": {"formation_energy_eV_per_atom": -0.528, "energy_above_hull_meV_per_atom": 0, "cohesive_energy_eV_per_atom": 5.92, "band_gap_eV": 0.39, "gap_is_direct": false, "least_direct_gap_eV": 1.75, "density_g_per_cm3": 10.9, "volume_Å3_per_atom": 13.8, "magnetic_order": "none", "formation_energy_with_spin_orbit_eV_per_atom": -0.523, "band_gap_with_spin_orbit_eV": 0.35, "least_direct_gap_with_spin_orbit_eV": 1.64, "dimensions_of_bonding": 3, "is_polar": false, "nearest_neighbours_Å": {"Li–Nb": 2.61, "Li–Si": 2.61, "Os–Si": 2.62, "Ta–Os": 2.62}, "neighbours": {"Li": "2 Nb at 2.61 Å, 4 Si (2 at 2.61 and 2 at 2.62 Å), 2 Ta at 2.62 Å and 6 Os at 3.02 Å", "Ta": "4 Os at 2.62 Å, 4 Li at 2.62 Å and 6 Si at 3.02 Å", "Nb": "4 Li at 2.61 Å, 4 Os at 2.62 Å and 6 Si at 3.02 Å", "Os": "2 Ta at 2.62 Å, 4 Si at 2.62 Å, 2 Nb at 2.62 Å and 6 Li at 3.02 Å", "Si1": "4 Os at 2.62 Å, 4 Li at 2.62 Å, 2 Nb at 3.02 Å and 4 Ta at 3.02 Å", "Si2": "4 Li at 2.61 Å, 4 Os at 2.62 Å, 2 Ta at 3.02 Å and 4 Nb at 3.02 Å"}, "lowest_mixture_of_other_formulas": [{"formula": "LiNbOsSi", "space_group": "F-43m", "share_of_atoms": 0.5, "formation_energy_eV_per_atom": -0.537, "structure_is_from": "our own calculations"}, {"formula": "LiTaOsSi", "space_group": "F-43m", "share_of_atoms": 0.5, "formation_energy_eV_per_atom": -0.518, "structure_is_from": "OQMD"}], "energy_above_that_mixture_meV_per_atom": -1}, "structure": {"cell": {"a": 4.274, "c": 6.043}, "sites": [["Li", "2g", 0, 0.5, 0.251], ["Ta", "1a", 0, 0, 0], ["Nb", "1c", 0.5, 0.5, 0.5], ["Os", "2g", 0, 0.5, 0.7506], ["Si", "1b", 0.5, 0.5, 0], ["Si", "1d", 0, 0, 0.5]], "relaxed_in": "r²SCAN", "before_relaxation": {"source": "a calculated one from the Open Quantum Materials Database", "space_group": "P-4m2", "cell": {"a": 4.292, "c": 6.07}, "sites": [["Li", "2g", 0, 0.5, 0.2502], ["Ta", "1a", 0, 0, 0], ["Nb", "1c", 0.5, 0.5, 0.5], ["Os", "2g", 0, 0.5, 0.7508], ["Si", "1b", 0.5, 0.5, 0], ["Si", "1d", 0, 0, 0.5]]}}, "notes_on_the_results": {"notes": ["With a gap as narrow as this crystal's, r²SCAN can put the wrong valley lowest, as it does in Ge.", "The formation energy is relative to bcc Li, bcc Ta, bcc Nb, hcp Os and diamond Si.", "No moments survive from a start with parallel spins.", "The band gap is indirect, from R to M. The least direct gap lies at Γ."]}, "run_times": {"relaxation_and_ground_state": ["The learned potential PET-MAD, first guess at the structure, which DFT may not use (8 atoms): 14 s on 4 vCPUs (Intel Xeon).", "r²SCAN single point, 4 runs (8 atoms): from 6 s (96 k-points) to 17 s (432 k-points) on 4 vCPUs (Intel Xeon), summing to 51 s.", "r²SCAN relaxation (8 atoms, 150 k-points, 5 steps): 15 s on 4 vCPUs (Intel Xeon).", "r²SCAN single point with band energies, 3 runs (8 atoms, 192 k-points): from 11 s (bands at 24 k-points) to 14 s (bands at 124 k-points) on 4 vCPUs (Intel Xeon), summing to 37 s.", "r²SCAN+SOC single point with band energies (8 atoms, 96 k-points, bands at 10 k-points): 15 s on 4 vCPUs (Intel Xeon).", "Together these used 8.8 vCPU-minutes."]}}